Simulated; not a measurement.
{"formula": "BaV2SiO8", "space_group": "P-3", "property": "large polarons", "method": {"name": "r²SCAN, by Fröhlich's model and Feynman's solution of it, from the band masses, the Born charges and the vibrations at Γ", "program": "dft", "known_error": "In our tests on six simple semiconductors and halides, the electrons' coupling lay within 20% of the value that follows from measurements in five (listed by Devreese, arXiv:cond-mat/0004497) and was half of it in CuCl (whose measured phonon we took from memory), and holes, edges of d or f bands and compounds of Pb, Bi or Po weren't tested."}, "notes": ["Masses are in electron masses, at the polar phonons' energy from each band edge, and α is the Fröhlich coupling. The model leaves out short-range forces, which can trap a carrier whatever its α.", "Here k is in the reciprocal vectors of the cell that is given.", "The remaining notes are on the crystal's structure and ground state.", "In our tests on thirteen oxides of pentavalent V, the gap in r²SCAN was from 13% narrower than the measured one to 30% wider, and more often wider."], "caution": "Some of these results are doubtful; see the notes after them.", "structure": {"cell": {"a": 5.181, "c": 7.133}, "sites": [["Ba", "1a", 0, 0, 0], ["V", "2d", "1/3", "2/3", 0.285], ["Si", "1b", 0, 0, 0.5], ["O", "2d", "1/3", "2/3", 0.0532], ["O", "6g", 0.0841, 0.3065, 0.3522]], "relaxed_in": "r²SCAN", "starting_structure": "a calculated one from the Alexandria database"}, "values": {"electron_frohlich_coupling": 6.27, "electron_polaron_binding_meV": null, "electron_polaron_mass_m_e": null, "hole_frohlich_coupling": null, "hole_polaron_binding_meV": null, "hole_polaron_mass_m_e": null, "mean_longitudinal_polar_phonon_meV": 64}, "ground_state": {"method": "r²SCAN", "program": "dft", "energy_above_hull_meV_per_atom": 36, "magnetic_order": "none"}, "notes_on_the_results": {"notes": ["ε∞ is 3.60 and ε₀ is 10.4, and 1/ε∞ − 1/ε₀, as a mean over directions, is 0.180. The longitudinal polar modes that screen most lie between 12 and 124 meV. One mean stands for them only roughly.", "Electrons, at a point near k = (0.66, −0.34, 0.11): the conductivity mass is 4.7, and α uses ⟨√m⟩² = 4.8. Summed over the polar modes, α is 6.27, and with a mean phonon of 64 meV the length √(ħ/2mω) is 3.5 Å. The polaron is bound by 451 meV, and its mass is 40. The polaron's binding and mass count as no value, since so strongly coupled a carrier may well trap itself and hop, which a large polaron's model doesn't describe. Another valley at Γ, 0.07 eV further from the gap, is left out.", "Holes, at A: the conductivity mass is 3.2, and α uses ⟨√m⟩² = 3.8. Summed over the polar modes, α is 5.55, and with a mean phonon of 63 meV the length √(ħ/2mω) is 4.0 Å. The polaron is bound by 386 meV, and its mass is 33. With the band's anisotropy, the coupling is taken to add to the polaron's mass as α = 6.55 would in a round band. By direction and band, the masses run from about 2.3 to 14 or more, so one mass stands for them only roughly. The polaron's binding and mass are unsure, since so strongly coupled a carrier may well trap itself and hop, which a large polaron's model doesn't describe. None of these numbers for the holes counts as a value, since in r²SCAN another valley at M, or a flat stretch of the band, lies within 0.05 eV of their edge, and the model leaves that out."]}, "run_times": {"this_property": ["r²SCAN DFPT Γ-point phonons, permittivity and Born charges with their ground state (12 atoms, 72 k-points, further k-points of its own for the field's response): 22 s on 16 vCPUs (Intel Xeon).", "r²SCAN single point with band energies (12 atoms, 72 k-points, bands at 393 k-points): 9 s on 16 vCPUs (Intel Xeon).", "r²SCAN single point with band energies, 7 runs (12 atoms, 72 k-points): from 4 s (bands at 1 k-point) to 23 s (bands at 77 k-points) on 4 vCPUs (Intel Xeon), summing to 67 s.", "Together these used 13 vCPU-minutes."]}}